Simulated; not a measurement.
{"formula": "Ti2CoPd", "space_group": "P4/mmm", "property": "Bader charges", "method": {"name": "r²SCAN, with Bader's analysis of the density", "program": "our DFT code", "known_error": "In our tests on over 100 crystals, our DFT code's and VASP's mean charges of an element differed by 0.01 e in the median, and by about 0.3 e at most, in perchlorates, where our DFT code's match a calculation with all the electrons."}, "notes": ["A Bader charge is not an oxidation state: in a salt it's usually smaller, and in an alloy it also counts how the atoms share the space.", "Our own script averages the atoms' charges, and gives any maximum of the density on a bond between two like atoms of a non-metal or metalloid to those atoms.", "Electrons between the atoms, as in an electride, count as an atom's unless the density has a maximum there.", "The remaining notes are on the crystal's structure and ground state.", "r²SCAN puts the magnetic metals Cr, Fe and Co too low in energy beside many of their compounds, so one that has been made can seem unstable, most of all where that element is among its competing phases.", "r²SCAN can give a metal moments that are too large, or that the real one lacks, and can choose the wrong order."], "caution": "The crystal's structure or ground state is in some doubt; see the notes after the results.", "values": {"mean_charges_e": {"Ti": 1.35, "Co": -1.28, "Pd": -1.41}, "mean_basin_volumes_Å3": {"Ti": 10.2, "Co": 17.1, "Pd": 20.7}}, "structure": {"cell": {"a": 3.056, "c": 6.241}, "sites": [["Ti", "2g", 0, 0, 0.2328], ["Co", "1c", 0.5, 0.5, 0], ["Pd", "1d", 0.5, 0.5, 0.5]], "relaxed_in": "r²SCAN", "starting_structure": "a calculated one from the Alexandria database"}, "ground_state": {"method": "r²SCAN", "program": "our DFT code", "energy_above_hull_meV_per_atom": 45, "magnetic_order": "antiferromagnetic"}, "notes_on_the_results": {"notes": ["The remaining notes are on the crystal's structure and ground state.", "The crystal's relaxation moved far from the starting structure."]}, "run_times": {"this_property": ["Our DFT code, r²SCAN single point with Bader charges (8 atoms, 864 k-points, spin-polarised): 48 s on 4 vCPUs (AMD EPYC)."]}}